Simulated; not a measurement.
{"formula": "Rb2Nb(IO3)6", "space_group": "R-3", "property": "electric field gradients and quadrupole couplings", "method": {"name": "r²SCAN", "program": "dft", "known_error": "In our tests on 74 crystals, none a known magnet or with a U, 83 quadrupole couplings lay typically 10% from the measured ones, but small ones can be far off, and in four salts with nearly degenerate d orbitals Fe's Mössbauer splittings were mostly 1.6 to 3 times too large."}, "notes": ["The gradients are for atoms at rest. Vzz is the tensor's principal value of largest size. A coupling is the size of eQVzz/h, for the isotope's tabulated quadrupole moment Q (Stone, IAEA, INDC(NDS)-0833, 2021). A site's number counts its element's sites in the structure's order.", "Spin–orbit coupling is left out, which can move the gradients at and beside I. In our tests it moved some heavy elements' by next to nothing, and Bi's in Bi₂Se₃ by over half.", "The remaining notes are on the crystal's structure and ground state.", "r²SCAN can choose the wrong magnetic order, or give one to a crystal that really has none."], "caution": "The crystal's structure or ground state is in some doubt; see the notes after the results.", "values": {"sites": {"Rb": {"Vzz_1e21_V_per_m2": 2.77, "asymmetry": 0.05, "isotope": "87Rb", "quadrupole_coupling_size_MHz": 8.93, "highest_NQR_line_MHz": 4.47}, "Nb": {"Vzz_1e21_V_per_m2": -11.2, "asymmetry": 0.7, "isotope": "93Nb", "quadrupole_coupling_size_MHz": 86.8, "highest_NQR_line_MHz": 13.9}, "I": {"Vzz_1e21_V_per_m2": -58.0, "asymmetry": 0.48, "isotope": "127I", "quadrupole_coupling_size_MHz": 965, "highest_NQR_line_MHz": 278}, "O1": {"Vzz_1e21_V_per_m2": 14.1, "asymmetry": 0.12, "isotope": "17O", "quadrupole_coupling_size_MHz": 8.73, "highest_NQR_line_MHz": 2.61}, "O2": {"Vzz_1e21_V_per_m2": 15.7, "asymmetry": 0.12, "isotope": "17O", "quadrupole_coupling_size_MHz": 9.7, "highest_NQR_line_MHz": 2.9}, "O3": {"Vzz_1e21_V_per_m2": 13.2, "asymmetry": 0.19, "isotope": "17O", "quadrupole_coupling_size_MHz": 8.16, "highest_NQR_line_MHz": 2.43}}}, "structure": {"cell": {"a": 11.596, "c": 11.504}, "sites": [["Rb", "6c", 0, 0, 0.3323], ["Nb", "3a", 0, 0, 0], ["I", "18f", 0.0154, 0.3949, 0.7778], ["O", "18f", 0.0425, 0.5764, 0.3596], ["O", "18f", 0.0649, 0.5473, 0.1229], ["O", "18f", 0.0421, 0.1542, 0.1089]], "relaxed_in": "r²SCAN", "starting_structure": "a guess, made by putting other elements into another crystal's structure, and relaxing or resizing it with learned potentials"}, "ground_state": {"method": "r²SCAN", "program": "dft", "energy_above_hull_meV_per_atom": 22, "magnetic_order": "ferromagnetic", "kind_of_order_is_decided_in_this_method": false}, "notes_on_the_results": {"notes": ["By Löwdin's projections, I's p orbital along the axis of Vzz holds 1.15 electrons, and the two across it 0.84 each on average. These counts move charge from anions to cations, so they compare only between sites with like neighbours, and to about 0.03 electron. In our tests such counts followed large changes of a gradient, but not always those of about 10%.", "The gradients are those of the magnetic state, whose order, uneven filling of the orbitals or slight distortion can give a site a gradient or an asymmetry that the structure's symmetry forbids. Where it makes a site's atoms differ, the largest is given. Vzz runs from −58.0 to −53.7 at I and from +12.2 to +13.2 at O3. An NQR line leaves out the hyperfine field of that order, which would split it.", "The remaining notes are on the crystal's structure and ground state.", "The magnetic order is undecided, since the lowest states are too close to rank with confidence. The spins lie 7.7 Å or more apart and hardly couple, so they would be paramagnetic at all but the lowest temperatures.", "A distortion to a lower symmetry strains the crystal by up to 0.7% and shifts atoms by up to 0.05 Å, which is averaged out in the structure that is given.", "Without a U, the gap in r²SCAN of a compound with moments on an open d shell can be several times too narrow."]}, "run_times": {"this_property": ["r²SCAN single point with electric field gradients (27 atoms, 96 k-points, spin-polarised): 80 s on 16 vCPUs (Intel Xeon).", "r²SCAN single point (27 atoms, 96 k-points, spin-polarised): 2.5 min on 16 vCPUs (Intel Xeon).", "Together these used 62 vCPU-minutes."]}}